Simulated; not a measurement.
{"formula": "YMn2Si2", "space_group": "I4/mmm", "property": "surface energy and work function", "of": {"face": "(1 0 1)", "termination": "half a plane of Y, with Mn at 0.91 Å beneath it as cut"}, "method": {"name": "r²SCAN on a slab", "program": "dft", "known_error": "In our r²SCAN tests on four faces of Fe and Ni, work functions were 0.25 to 1.0 eV too low, and Fe's mean surface energy matched measurement; other magnets' are untested."}, "notes": ["The slab was started in the crystal's magnetic order, and no other was tried at the face.", "The surface stress is rough: in our test on one face of a metal, it went from 0.8 to 1.9 N/m with the mesh and the thickness.", "The moments are sizes, for each element's outermost atoms, however deep those lie. Each is within a sphere whose radius is about 0.4 of its atom's shortest bond, so a change in that bond at the face changes the value by that alone.", "The cut leaves half of one plane on each side, and a face that ends in a whole plane can have very different values.", "The cut breaks 18.4 Y–Mn (3.26 Å), 18.4 Y–Si (3.01 Å), 9.2 Mn–Mn (2.75 Å) and 9.2 Mn–Si (2.38 Å) bonds per nm², for the two new faces together.", "The slab is bare and stoichiometric. A learned potential (PET-OMat) chose its cut and starting positions, from which r²SCAN relaxed it. A reconstruction may have been missed, and no other thickness was tried.", "The remaining notes are on the crystal's structure and ground state.", "r²SCAN can give a metal moments that are too large, or that the real one lacks, and can choose the wrong order."], "values": {"surface_energy_J_per_m2": 1.92, "work_function_eV": 3.3, "tensile_surface_stress_averaged_over_directions_N_per_m": -0.6, "outer_atoms_move_out_from_slab_middle_A": {"Y": -0.18}, "moment_within_spheres_of_topmost_atoms_μB": {"Mn": {"least": 3.17, "greatest": 3.54}}, "their_moment_within_spheres_in_the_crystal_μB": {"Mn": 2.37}}, "structure": {"cell": {"a": 3.882, "c": 10.486}, "sites": [["Y", "2a", 0, 0, 0], ["Mn", "4d", 0, 0.5, 0.25], ["Si", "4e", 0, 0, 0.3821]], "relaxed_in": "r²SCAN", "starting_structure": "a calculated one from the Materials Project", "slab": {"atoms": 30, "thickness_A": 10.9, "surface_cell": {"a": 3.88, "b": 11.18, "gamma": 90.0}}}, "ground_state": {"method": "r²SCAN", "program": "dft", "energy_above_hull_meV_per_atom": 0, "magnetic_order": "antiferromagnetic"}, "notes_on_the_results": {"notes": ["Another cut of this face gives 1.92 J/m², as the mean of its two sides."]}, "run_times": {"this_property": ["The learned potential PET-OMat, first guess at the structure, which DFT may not use (10 atoms): 14 s on 4 vCPUs (AMD EPYC).", "The learned potential PET-OMat, screening and relaxations of candidate slabs, 3 runs (at most 96 atoms): from 40 s (1 face) to 1.8 min (13 faces) on 16 vCPUs, summing to 3.8 min.", "r²SCAN relaxation in a fixed cell, 2 runs (spin-polarised, cell with vacuum, 5 steps): 67 s (10 atoms, 100 k-points) and 3.3 min (20 atoms, 50 k-points) on 4 vCPUs (Intel Xeon 6975P-C).", "r²SCAN relaxation in a fixed cell, 3 runs (spin-polarised, cell with vacuum): from 2.1 min to 2.9 min (both of those: 30 atoms, 40 k-points, 5 steps) on 16 vCPUs (Intel Xeon), summing to 7.4 min.", "r²SCAN single point, 6 runs (spin-polarised): from 36 s (10 atoms, 1,372 k-points) to 5.3 min (20 atoms, 98 k-points, cell with vacuum) on 4 vCPUs, summing to 18 min.", "r²SCAN single point, 3 runs (spin-polarised, cell with vacuum): from 82 s to 3.6 min (both of those: 30 atoms, 70 k-points) on 16 vCPUs (Intel Xeon), summing to 7.5 min.", "Together these used 6.5 vCPU-hours.", "These runs were for 5 cuts of its faces together."]}}